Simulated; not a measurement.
{"formula": "NaBaMoF6", "space_group": "P312", "property": "Bader charges", "method": {"name": "r²SCAN+U (U = 2.7 eV on Mo), with Bader's analysis of the density", "program": "our DFT code", "known_error": "In our tests on over 100 crystals, our DFT code's and VASP's mean charges of an element differed by 0.01 e in the median, and by about 0.3 e at most, in perchlorates, where our DFT code's match a calculation with all the electrons."}, "notes": ["A Bader charge is not an oxidation state: in a salt it's usually smaller, and in an alloy it also counts how the atoms share the space.", "Our own script averages the atoms' charges, and gives any maximum of the density on a bond between two like atoms of a non-metal or metalloid to those atoms.", "The remaining notes are on the crystal's structure and ground state.", "The gap in r²SCAN+U may be too narrow, but a U on Mo or W can also open a gap in a crystal that is really a metal.", "r²SCAN+U can choose the wrong magnetic order, or give one to a crystal that really has none."], "caution": "The crystal's structure or ground state is in some doubt; see the notes after the results.", "values": {"mean_charges_e": {"Na": 0.9, "Ba": 1.77, "Mo": 2.16, "F": -0.8}, "mean_basin_volumes_Å3": {"Na": 7.9, "Ba": 26.7, "Mo": 13.0, "F": 17.4}}, "structure": {"cell": {"a": 5.726, "c": 5.5}, "sites": [["Na", "1a", 0, 0, 0], ["Ba", "1d", "1/3", "2/3", 0.5], ["Mo", "1e", "2/3", "1/3", 0], ["F", "6l", 0.3609, 0.0409, 0.7893]], "relaxed_in": "r²SCAN+U (U = 2.7 eV on Mo)", "starting_structure": "a calculated one from the Alexandria database"}, "ground_state": {"method": "r²SCAN+U", "program": "our DFT code", "energy_above_hull_meV_per_atom": 8, "magnetic_order": "ferromagnetic", "kind_of_order_is_decided_in_this_method": false}, "notes_on_the_results": {"notes": ["The basins leave out 3% of the cell, where the density is under 0.001 electrons per bohr³.", "The remaining notes are on the crystal's structure and ground state.", "The magnetic order is undecided, since the lowest states are too close to rank with confidence.", "The gap depends on the order: in r²SCAN+U and on the same k-points, another state, with opposed spins and no net moment, has a gap that is 0.14 eV wider."]}, "run_times": {"this_property": ["Our DFT code, r²SCAN+U single point with Bader charges (9 atoms, 300 k-points, spin-polarised): 77 s on 4 vCPUs (Intel Xeon)."]}}